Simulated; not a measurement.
{"material": "amorphous SiO₂/largely crystalline HfO₂ with an oxide layer of 75% Pr and 25% Sr", "family": "dipole layers between amorphous silica and largely crystalline hafnia", "design": {"dopant": "Sr", "codopant": "Pr", "share": 75}, "added_cations_1e14_per_cm2": {"Pr": 5.44, "Sr": 1.81}, "method": "Learned potentials made this structure. NEP89 quenched the two films, and PET-MAD relaxed them, and then, with every mass set to 25 u, melted the middle of the stack at 5000 K, held it at 3200 K for 4.5 ps, cooled it to 1400 K in 9 ps and then to 100 K, and relaxed it. r²SCAN in our DFT code at 500 eV (PAW, Γ point, dipole correction) then relaxed it for up to 12 steps, towards 0.12 eV/Å. Atoms tagged 0 stayed where the potentials put them, and those tagged 2 moved as one body. The undoped stacks' and crystalline oxides' values were calculated beforehand in our DFT code, with the same PAW files. A threshold shift is the vacuum step of a blank, which is the same stack with a layer of HfO₂, less this stack's. The learned potential is poor for open 4f shells, so it melted La in place of Pr, and only the DFT relaxation tells the two apart. There Pr is trivalent, with its 4f electrons held in the core, so their levels are left out of the gap.", "check_against_measurements": "This method missed its check: for six elements, differences between mean shifts were 0.32 V off, where 0.25 was allowed and predicting no change gives 0.44. That supports a large change's direction, and not its size. The other quantities are unchecked. No measured shift was compared for Pr. Measured with Sr alone, in other stacks: the most negative of five caps of unknown dose (Kirsch et al., Applied Physics Letters, 2008), whose shifts were 0.25 to 0.6 V in size (Sivasubramani et al., VLSI Symposium 2007).", "limits": "There is no silicon channel, gate metal or fixed charge, and the layer was put at the interface by hand. The potentials have no explicit long-range electrostatics. PET-MAD's energies favour large dipoles more than r²SCAN's do, so it probably exaggerates differences between layers. The slab's free faces can set its gap. The melt's height is fixed by an assumed volume for each oxide, which the added thickness mostly repeats.", "note": "This is one small glass. Its step scatters from glass to glass by 0.6 to 1.2 V, depending on the layer, so only the mean of many is a prediction. A state's shares are as our DFT code divides it among the atoms, and another division would give other shares.", "caution": "Some of these results are doubtful; see the notes after them.", "zero_of_the_shifts": "The blank only adds HfO₂ to HfO₂, which should shift nothing, yet its vacuum step lies 0.26 ± 0.05 V from that of the stack with no layer, for an unknown cause. So the zero of these shifts is unsure by about that much, and those from the blank were mostly more negative than the measured ones.", "threshold_shift_of_all_cells_V": {"mean": -0.801, "standard_error": 0.067, "cells": 128, "mean_from_the_stack_with_no_layer": -0.536}, "r2SCAN": {"vacuum_step_hafnia_less_silica_eV": -0.325, "slab_gap_eV": 4.184, "highest_filled_state_shares": {"O": 0.96, "Si": 0.0, "Hf": 0.04, "Pr": 0.0, "Sr": 0.0}, "lowest_empty_state_shares": {"O": 0.66, "Si": 0.12, "Hf": 0.05, "Pr": 0.13, "Sr": 0.05}, "threshold_shift_V": -1.071, "largest_force_left_eV_per_angstrom": 0.04, "dopants": {"Pr": {"effective_coordination_number": 5.71, "oxygen_bond_angstrom": 2.445, "share_of_its_oxygens_on_Si": 0.52, "share_of_its_oxygens_on_Hf": 0.56}, "Sr": {"effective_coordination_number": 5.18, "oxygen_bond_angstrom": 2.491, "share_of_its_oxygens_on_Si": 0.45, "share_of_its_oxygens_on_Hf": 0.73}}, "Si_O_Si_bridges": 42, "oxygens_on_one_Si": 12, "O_O_bonds": 0}, "structure_from_the_learned_potentials": {"cell_angstrom": [10.5, 10.5, 29.0], "elements": "O O Si O Si O O O O O Si Si O O O O O O O Si O O Si O O O O O Si O O O O Si O Si O Si O O Si O O O Si O O O Si O Si Si Si Si Si O O O O O O O O O Si Si Si Si O Si O Si O O O Hf O O O O O O O Hf Hf O O O O O Hf Hf O O O O O O Hf Hf O O Hf O Hf O O Hf Hf O Hf Hf O O Hf O Hf O O Hf O O O O O O Hf O Hf O O Hf O O O Hf O Hf Hf O O Hf Hf O O O Pr O O O O Pr O Pr O Pr O Sr Sr O O Pr Pr", "tags": "1110110010000111110001001100101010111010100110110100000000110000011111112122121211122221112122111121111112211221122212222121222211221112112221121111111111111111111", "positions_angstrom": [[2.308, 3.444, 11.783], [10.348, 4.61, 9.41], [2.289, 0.417, 9.252], [2.556, 7.418, 8.507], [2.36, 1.815, 11.852], [8.253, 1.688, 14.832], [2.048, 0.667, 7.68], [3.734, 3.728, 5.746], [1.592, 9.524, 9.665], [0.396, 8.59, 7.462], [4.088, 7.032, 8.157], [5.14, 9.681, 6.628], [4.251, 5.845, 7.069], [4.271, 2.822, 19.995], [4.436, 8.601, 11.71], [7.672, 9.672, 15.684], [0.152, 7.256, 9.693], [4.209, 5.12, 11.588], [7.866, 5.01, 7.357], [4.957, 4.532, 6.431], [5.914, 10.472, 7.829], [8.152, 0.089, 9.252], [1.022, 4.642, 8.32], [4.654, 8.32, 7.367], [6.236, 1.53, 10.189], [6.442, 8.822, 9.984], [7.579, 8.41, 7.658], [7.849, 2.363, 8.097], [7.213, 0.478, 14.703], [9.134, 9.117, 5.586], [6.849, 10.214, 13.304], [1.551, 3.405, 7.408], [7.041, 4.426, 9.656], [1.189, 8.236, 8.81], [2.635, 7.575, 15.464], [10.375, 5.85, 10.521], [6.268, 6.762, 11.747], [7.139, 3.821, 8.177], [4.142, 3.114, 9.905], [9.204, 5.132, 5.214], [3.2, 4.23, 10.634], [6.347, 9.361, 5.552], [3.873, 10.435, 5.954], [2.343, 4.876, 9.392], [5.435, 7.803, 10.743], [7.524, 7.031, 5.471], [6.798, 4.2, 12.166], [1.71, 1.424, 10.388], [2.306, 0.413, 6.096], [3.905, 0.477, 9.415], [7.704, 5.474, 5.809], [7.001, 9.549, 8.652], [0.225, 5.644, 5.602], [2.143, 3.384, 5.866], [7.676, 8.526, 6.032], [5.615, 3.677, 7.648], [6.231, 4.824, 5.402], [2.024, 1.841, 5.363], [4.847, 6.838, 9.557], [8.501, 2.606, 10.701], [0.423, 7.21, 5.146], [0.58, 5.734, 7.196], [1.295, 9.807, 5.431], [1.266, 4.502, 5.037], [0.193, 8.676, 5.871], [5.632, 5.35, 12.378], [7.912, 4.144, 10.975], [7.755, 1.625, 9.586], [8.938, 5.399, 11.248], [2.397, 8.907, 16.41], [4.019, 1.388, 11.792], [4.654, 1.631, 10.271], [9.148, 6.824, 22.128], [1.403, 5.933, 17.748], [7.399, 9.577, 23.902], [5.652, 8.288, 23.522], [3.476, 5.452, 20.136], [2.153, 4.304, 21.938], [2.75, 3.615, 17.982], [3.903, 1.894, 23.96], [6.236, 2.788, 17.952], [5.632, 7.973, 17.915], [7.426, 5.478, 20.24], [9.155, 3.046, 23.526], [0.4, 0.46, 22.427], [5.657, 4.296, 21.941], [0.404, 1.894, 23.955], [3.709, 9.886, 16.248], [0.327, 0.251, 20.28], [3.617, 8.143, 19.996], [9.15, 8.289, 23.52], [9.136, 9.274, 19.83], [3.896, 9.578, 23.896], [7.4, 7.137, 23.948], [5.711, 0.762, 15.359], [2.713, 4.78, 15.224], [2.057, 0.677, 18.38], [5.905, 0.048, 18.292], [7.4, 5.705, 22.422], [7.488, 1.444, 18.793], [7.536, 2.934, 20.182], [0.494, 5.506, 20.299], [5.41, 9.168, 19.863], [0.527, 2.981, 19.712], [1.968, 6.803, 19.473], [3.898, 7.139, 23.948], [3.901, 4.334, 23.894], [2.526, 3.659, 19.965], [2.175, 9.751, 19.779], [0.396, 9.58, 23.892], [3.899, 5.708, 22.422], [7.303, 6.734, 18.519], [7.497, 0.177, 20.355], [7.405, 1.892, 23.963], [3.901, 0.46, 22.434], [0.402, 4.335, 23.889], [0.245, 1.492, 18.389], [5.654, 9.547, 21.943], [2.151, 6.827, 22.124], [5.655, 3.043, 23.528], [2.154, 1.575, 22.14], [0.666, 2.335, 16.547], [5.65, 6.821, 22.132], [0.592, 8.249, 19.911], [2.148, 9.55, 21.938], [9.153, 4.3, 21.938], [2.154, 3.046, 23.524], [5.654, 1.571, 22.146], [5.791, 9.425, 16.541], [9.139, 0.226, 18.316], [9.151, 1.575, 22.142], [7.402, 0.458, 22.435], [8.83, 8.1, 18.201], [5.81, 5.332, 18.112], [7.206, 8.162, 20.042], [2.15, 8.291, 23.517], [5.408, 8.21, 14.965], [5.863, 4.014, 19.662], [0.4, 5.71, 22.416], [7.405, 4.333, 23.896], [9.145, 9.55, 21.941], [9.266, 4.207, 19.78], [1.453, 4.234, 16.592], [0.401, 7.139, 23.944], [10.32, 5.0, 15.578], [7.563, 6.457, 16.162], [4.427, 9.997, 13.479], [0.962, 9.507, 15.983], [0.941, 5.848, 11.702], [9.005, 2.787, 18.14], [5.562, 5.563, 13.966], [8.213, 4.092, 16.295], [3.961, 0.143, 20.318], [10.168, 7.348, 16.625], [2.251, 8.432, 17.974], [4.604, 6.152, 16.033], [1.86, 1.06, 13.142], [0.09, 0.802, 14.743], [4.104, 1.651, 17.538], [9.822, 7.487, 14.277], [8.923, 5.37, 18.162], [1.239, 6.204, 13.836], [7.557, 7.631, 14.05]]}, "structure_after_r2SCAN": {"cell_angstrom": [10.5, 10.5, 29.0], "elements": "O O Si O Si O O O O O Si Si O O O O O O O Si O O Si O O O O O Si O O O O Si O Si O Si O O Si O O O Si O O O Si O Si Si Si Si Si O O O O O O O O O Si Si Si Si O Si O Si O O O Hf O O O O O O O Hf Hf O O O O O Hf Hf O O O O O O Hf Hf O O Hf O Hf O O Hf Hf O Hf Hf O O Hf O Hf O O Hf O O O O O O Hf O Hf O O Hf O O O Hf O Hf Hf O O Hf Hf O O O Pr O O O O Pr O Pr O Pr O Sr Sr O O Pr Pr", "tags": "1110110010000111110001001100101010111010100110110100000000110000011111112122121211122221112122111121111112211221122212222121222211221112112221121111111111111111111", "positions_angstrom": [[2.229, 3.465, 11.723], [10.321, 4.588, 9.373], [2.277, 0.409, 9.243], [2.556, 7.418, 8.507], [2.286, 1.85, 11.78], [7.811, 1.914, 14.542], [2.048, 0.667, 7.68], [3.734, 3.728, 5.746], [1.58, 9.521, 9.673], [0.396, 8.59, 7.462], [4.088, 7.032, 8.157], [5.14, 9.681, 6.628], [4.251, 5.845, 7.069], [3.885, 2.971, 19.573], [4.263, 8.602, 11.556], [7.222, 9.933, 15.471], [0.11, 7.26, 9.638], [4.186, 5.108, 11.547], [7.866, 5.01, 7.357], [4.957, 4.532, 6.431], [5.914, 10.472, 7.829], [8.133, 0.096, 9.272], [1.022, 4.642, 8.32], [4.654, 8.32, 7.367], [6.194, 1.58, 10.15], [6.418, 8.814, 9.971], [7.579, 8.41, 7.658], [7.849, 2.363, 8.097], [6.791, 0.685, 14.406], [9.134, 9.117, 5.586], [6.528, 10.308, 13.052], [1.551, 3.405, 7.408], [7.033, 4.432, 9.65], [1.189, 8.236, 8.81], [2.214, 7.917, 15.043], [10.353, 5.846, 10.463], [6.167, 6.811, 11.768], [7.139, 3.821, 8.177], [4.074, 3.131, 9.85], [9.204, 5.132, 5.214], [3.153, 4.252, 10.609], [6.347, 9.361, 5.552], [3.873, 10.435, 5.954], [2.324, 4.909, 9.358], [5.355, 7.826, 10.707], [7.524, 7.031, 5.471], [6.767, 4.255, 12.164], [1.658, 1.452, 10.312], [2.306, 0.413, 6.096], [3.89, 0.475, 9.411], [7.704, 5.474, 5.809], [7.001, 9.549, 8.652], [0.225, 5.644, 5.602], [2.143, 3.384, 5.866], [7.676, 8.526, 6.032], [5.615, 3.677, 7.648], [6.231, 4.824, 5.402], [2.024, 1.841, 5.363], [4.868, 6.801, 9.528], [8.463, 2.61, 10.724], [0.423, 7.21, 5.146], [0.58, 5.734, 7.196], [1.295, 9.807, 5.431], [1.266, 4.502, 5.037], [0.193, 8.676, 5.871], [5.564, 5.365, 12.379], [7.883, 4.16, 10.982], [7.725, 1.632, 9.592], [8.929, 5.404, 11.221], [1.954, 9.168, 16.094], [3.945, 1.451, 11.746], [4.612, 1.666, 10.241], [8.715, 6.99, 21.756], [0.993, 6.169, 17.372], [6.965, 9.742, 23.53], [5.218, 8.453, 23.15], [3.062, 5.591, 19.777], [1.72, 4.47, 21.566], [2.332, 3.857, 17.628], [3.469, 2.06, 23.588], [5.874, 3.015, 17.498], [5.157, 8.164, 17.596], [6.97, 5.652, 19.872], [8.722, 3.211, 23.154], [-0.033, 0.626, 22.055], [5.223, 4.461, 21.569], [-0.029, 2.06, 23.583], [3.269, 10.144, 15.886], [-0.097, 0.43, 19.899], [3.185, 8.294, 19.698], [8.716, 8.454, 23.148], [8.712, 9.511, 19.472], [3.462, 9.744, 23.524], [6.966, 7.302, 23.576], [5.256, 0.943, 14.983], [2.29, 5.054, 14.937], [1.688, 0.927, 18.065], [5.452, 0.277, 17.966], [6.967, 5.871, 22.05], [7.082, 1.645, 18.394], [7.104, 3.116, 19.781], [0.066, 5.686, 19.929], [4.955, 9.333, 19.525], [0.119, 3.166, 19.327], [1.556, 6.982, 19.138], [3.464, 7.304, 23.576], [3.467, 4.499, 23.522], [2.129, 3.791, 19.608], [1.754, 9.944, 19.413], [-0.037, 9.745, 23.52], [3.466, 5.873, 22.05], [6.87, 6.958, 18.2], [7.097, 0.383, 19.971], [6.971, 2.058, 23.591], [3.468, 0.626, 22.062], [-0.031, 4.5, 23.517], [-0.152, 1.686, 17.992], [5.221, 9.712, 21.571], [1.718, 6.992, 21.752], [5.222, 3.208, 23.156], [1.72, 1.74, 21.768], [0.323, 2.502, 16.154], [5.217, 6.986, 21.76], [0.161, 8.431, 19.473], [1.715, 9.716, 21.566], [8.719, 4.465, 21.566], [1.72, 3.212, 23.152], [5.22, 1.737, 21.774], [5.35, 9.648, 16.27], [8.732, 0.452, 17.939], [8.718, 1.74, 21.77], [6.969, 0.623, 22.063], [8.327, 8.364, 17.883], [5.4, 5.524, 17.696], [6.739, 8.341, 19.731], [1.716, 8.456, 23.145], [4.986, 8.361, 14.731], [5.445, 4.204, 19.274], [-0.034, 5.875, 22.044], [6.972, 4.498, 23.524], [8.711, 9.715, 21.569], [8.864, 4.395, 19.406], [1.008, 4.44, 16.254], [-0.032, 7.304, 23.572], [9.874, 5.208, 15.244], [7.241, 6.77, 15.911], [3.975, 10.04, 13.333], [0.485, 9.757, 15.813], [0.972, 5.846, 11.579], [8.62, 3.014, 17.746], [5.441, 5.542, 13.965], [7.667, 4.346, 15.974], [3.528, 0.307, 19.966], [9.701, 7.516, 16.392], [1.956, 8.63, 17.633], [4.161, 6.396, 15.784], [1.766, 1.019, 13.023], [-0.327, 0.957, 14.402], [3.686, 1.916, 17.087], [9.457, 7.842, 14.046], [8.513, 5.611, 17.843], [0.789, 6.497, 13.68], [7.186, 7.948, 13.843]]}, "notes_on_the_results": {"known_limit": "Where our DFT code holds a lanthanide's 4f shell in the core, it uses pslibrary's PAW files with an added f projector. That projector was set by agreement with VASP, so a repeat in VASP isn't wholly independent. "}, "run_times": ["melt and quench of 2 cells with the learned potential PET-MAD, 64 runs (163 atoms): 2,326 to 5,967 s each on 4 vCPUs (AMD EPYC, Intel Xeon).", "r²SCAN relaxation in our DFT code, 128 runs (163 atoms): 181 to 1,067 s each on 16 vCPUs (AMD EPYC, Intel Xeon).", "HSE06 single point in our DFT code, 4 runs (163 atoms): 485 to 1,467 s each on 16 vCPUs (AMD EPYC, Intel Xeon)."]}